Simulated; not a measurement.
{"series": "Reductive elimination of H–vinyl from MH(vinyl), in the gas", "what_changes": "the central atom, M", "about": "These values are gathered from the members' own records, and the series may have further members that aren't given here. A pair of members is compared in the methods that have both. The methods disagree on it if two put it in opposite orders, each by more than any stated margin, and it's otherwise too close to tell if one is within that margin. Signs are counted likewise. A percentage is null where the mean size is within the margin. Agreement between methods doesn't show that they're right.", "quantities": [{"quantity": "the reaction's enthalpy at 298 K, in kJ/mol", "methods_and_checks": ["Single points, in Gaussian bases, on PBE0-D3(BJ) structures, with shared vibrational and spin–orbit terms. CCSD(T) is in a triple-zeta basis, with MP2's correction to quadruple zeta. A member may never have been made. The check that follows covers only the members that are marked as within it. On 16 measured enthalpies of reductive elimination (of H2, CH4, SiH4 or a halogen, mostly from groups 13 and 14), ωB97M-V is off by a mean of 11 kJ/mol (3.7%), and passes the marks that were set beforehand."], "members": [{"member": "ZnH(vinyl)", "note": "In ωB97M-V, the saddle is a mixture of spins (⟨S²⟩ is 0.96, against 0.00 for a pure singlet), and its energy isn't corrected for that.", "ωB97M-V": -30.6, "PBE0-D3(BJ)": -29.4, "r²SCAN-D4": -13.6, "ωB97M(2)": -27.2, "CCSD(T)": -21.8}, {"member": "SeH(vinyl)", "note": "In ωB97M-V, the saddle is a mixture of spins (⟨S²⟩ is 0.49, against 0.00 for a pure singlet), and its energy isn't corrected for that.", "ωB97M-V": 151.7, "PBE0-D3(BJ)": 169.1, "r²SCAN-D4": 171.1, "ωB97M(2)": 160.9, "CCSD(T)": 154.6}, {"member": "TeH(vinyl)", "note": "Te has a degenerate ground state, whose spin–orbit lowering (about 27 kJ/mol to first order) is treated only roughly, and may be missed in part or wholly. Every method shares that error.", "ωB97M-V": 63.4, "PBE0-D3(BJ)": 79.5, "r²SCAN-D4": 75.9, "ωB97M(2)": 73.1, "CCSD(T)": 69.3}], "agreement": {"margin": 4.0, "all methods": {"on_each_member's_sign": {"agree": 3, "disagree": 0}, "on_each_pair's_order": {"agree": 3, "disagree": 0}}, "PBE0-D3(BJ) against ωB97M-V": {"on_each_member's_sign": {"agree": 3, "disagree": 0}, "on_each_pair's_order": {"agree": 3, "disagree": 0}, "mean_difference": 11.6, "mean_absolute_difference_as_percent_of_the_mean_size": 14.1, "mean_absolute_difference_in_changes_between_members_as_percent_of_their_mean_size": 8.9}, "r²SCAN-D4 against ωB97M-V": {"on_each_member's_sign": {"agree": 3, "disagree": 0}, "on_each_pair's_order": {"agree": 3, "disagree": 0}, "mean_difference": 16.3, "mean_absolute_difference_as_percent_of_the_mean_size": 19.9, "mean_absolute_difference_in_changes_between_members_as_percent_of_their_mean_size": 3.8}, "ωB97M(2) against ωB97M-V": {"on_each_member's_sign": {"agree": 3, "disagree": 0}, "on_each_pair's_order": {"agree": 3, "disagree": 0}, "mean_difference": 7.43, "mean_absolute_difference_as_percent_of_the_mean_size": 9.1, "mean_absolute_difference_in_changes_between_members_as_percent_of_their_mean_size": 3.5}, "CCSD(T) against ωB97M-V": {"on_each_member's_sign": {"agree": 3, "disagree": 0}, "on_each_pair's_order": {"agree": 3, "disagree": 0}, "mean_difference": 5.87, "mean_absolute_difference_as_percent_of_the_mean_size": 7.2, "mean_absolute_difference_in_changes_between_members_as_percent_of_their_mean_size": 3.2}}}, {"quantity": "the saddle point's enthalpy over the separate reactants at 298 K, in kJ/mol", "methods_and_checks": ["Single points, in Gaussian bases, on PBE0-D3(BJ) structures, with shared vibrational and spin–orbit terms. CCSD(T) is in a triple-zeta basis, with MP2's correction to quadruple zeta. A member may never have been made. The check that follows covers only the members that are marked as within it. A check on 9 measured activation energies (of β-hydride elimination from alkyls of B, Al and Ga, and of the decay of SiH4, Si2H6 and GeH4) missed its marks, as only 5 gave a saddle in PBE0. With ωB97M-V added for such saddles, 9 of the same cases give one, and ωB97M-V is off by a mean of 10 kJ/mol (6.3%), and most on Si2H6, whose saddle lies under its products. Its changes between like molecules are 83% off, and too few are clear for a verdict."], "members": [{"member": "ZnH(vinyl)", "note": "In ωB97M-V, the saddle is a mixture of spins (⟨S²⟩ is 0.96, against 0.00 for a pure singlet), and its energy isn't corrected for that.", "ωB97M-V": 328.6, "PBE0-D3(BJ)": 300.7, "r²SCAN-D4": 287.6, "ωB97M(2)": 329.9}, {"member": "SeH(vinyl)", "note": "The saddle is a singlet, and leads to products of that spin or to their complex. Reaching the triplet product needs a change of spin, and a saddle in that spin may lie lower. In ωB97M-V, the saddle is a mixture of spins (⟨S²⟩ is 0.49, against 0.00 for a pure singlet), and its energy isn't corrected for that.", "ωB97M-V": 189.1, "PBE0-D3(BJ)": 170.4, "r²SCAN-D4": 162.7, "ωB97M(2)": 195.4, "CCSD(T)": 175.9}, {"member": "TeH(vinyl)", "note": "The saddle is a singlet, and leads to products of that spin or to their complex. Reaching the triplet product needs a change of spin, and a saddle in that spin may lie lower. Te has a degenerate ground state, whose spin–orbit lowering (about 27 kJ/mol to first order) is treated only roughly, and may be missed in part or wholly. Every method shares that error.", "ωB97M-V": 134.5, "PBE0-D3(BJ)": 122.0, "r²SCAN-D4": 116.7, "ωB97M(2)": 132.7, "CCSD(T)": 128.8}], "agreement": {"margin": 4.0, "all methods": {"on_each_member's_sign": {"agree": 3, "disagree": 0}, "on_each_pair's_order": {"agree": 3, "disagree": 0}}, "PBE0-D3(BJ) against ωB97M-V": {"on_each_member's_sign": {"agree": 3, "disagree": 0}, "on_each_pair's_order": {"agree": 3, "disagree": 0}, "mean_difference": -19.7, "mean_absolute_difference_as_percent_of_the_mean_size": 9.1, "mean_absolute_difference_in_changes_between_members_as_percent_of_their_mean_size": 7.9}, "r²SCAN-D4 against ωB97M-V": {"on_each_member's_sign": {"agree": 3, "disagree": 0}, "on_each_pair's_order": {"agree": 3, "disagree": 0}, "mean_difference": -28.4, "mean_absolute_difference_as_percent_of_the_mean_size": 13.1, "mean_absolute_difference_in_changes_between_members_as_percent_of_their_mean_size": 12.0}, "ωB97M(2) against ωB97M-V": {"on_each_member's_sign": {"agree": 3, "disagree": 0}, "on_each_pair's_order": {"agree": 3, "disagree": 0}, "mean_difference": 1.93, "mean_absolute_difference_as_percent_of_the_mean_size": 1.4, "mean_absolute_difference_in_changes_between_members_as_percent_of_their_mean_size": 4.2}, "CCSD(T) against ωB97M-V": {"on_each_member's_sign": {"agree": 2, "disagree": 0}, "on_each_pair's_order": {"agree": 1, "disagree": 0}, "mean_difference": -9.45, "mean_absolute_difference_as_percent_of_the_mean_size": 5.8, "mean_absolute_difference_in_changes_between_members_as_percent_of_their_mean_size": 13.7}}}]}